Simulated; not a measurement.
{"formula": "CsPdTe", "space_group": "C2/m", "property": "band gap", "method": {"name": "HSE06, without phonons or spin–orbit coupling, but for the values that name the coupling", "program": "dft", "known_error": "In our tests HSE06 closed several narrow gaps, of up to 0.3 eV, and an optical one of 0.75 eV. A zero can also be false where the real crystal has a lower symmetry."}, "notes": ["The calculation keeps the crystal's symmetry, so it could miss a gap that needs orbitals or charges to order, or atoms to pair."], "values": {"band_gap_eV": 0.0, "band_gap_with_spin_orbit_eV": 0.0}, "structure": {"cell": {"a": 14.124, "b": 4.632, "c": 6.77, "beta": 107.48}, "sites": [["Cs", "4i", 0.1046, 1, 0.2935], ["Pd", "4i", 0.2085, 1, 0.8954], ["Te", "4i", 0.3731, 1, 0.2206]], "relaxed_in": "r²SCAN+rVV10", "starting_structure": "a calculated one from the Open Quantum Materials Database"}, "ground_state": {"method": "r²SCAN+rVV10", "program": "dft", "energy_above_hull_meV_per_atom": 16, "band_gap_eV": 0.0, "band_gap_with_spin_orbit_eV": 0.0, "magnetic_order": "none"}, "notes_on_the_results": {"notes": ["When HSE06 is made self-consistent with spin–orbit coupling, there is still no gap.", "The remaining notes are on the crystal's structure and ground state.", "The crystal's relaxation began in space group P-1 with 6 atoms in the primitive cell, and ended within 0.03 Å of the higher symmetry of space group C2/m."]}, "run_times": {"this_property": ["HSE06 single point with band energies (6 atoms, 84 k-points, bands at 14 k-points): 24 s on 16 vCPUs (AMD EPYC).", "HSE06 single point (6 atoms, 84 k-points): 10 s on 16 vCPUs (AMD EPYC).", "r²SCAN+SOC single point with band energies (6 atoms, 128 k-points, with a search for the band edges over many further k-points): 21 s on 16 vCPUs (AMD EPYC).", "HSE06+SOC single point with band energies (6 atoms, 84 k-points, bands at 4 k-points): 2.9 min on 16 vCPUs (AMD EPYC).", "r²SCAN single point (6 atoms, 45 k-points): 6 s on 4 vCPUs (AMD EPYC).", "r²SCAN single point (6 atoms, 432 k-points): 14 s on 16 vCPUs (AMD EPYC).", "r²SCAN single point with band energies (6 atoms, 210 k-points, bands at 514 k-points): 16 s on 16 vCPUs (AMD EPYC).", "Together these used 69 vCPU-minutes."]}}